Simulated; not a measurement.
{"formula": "MgB2", "space_group": "P6/mmm", "property": "relaxed structure and ground state", "method": {"name": "AM05", "program": "VASP 6.6.1", "in_general": "The crystal is relaxed with density functional theory in VASP, a plane-wave PAW code, using AM05, a GGA functional, with spin. DFT starts from a learned potential's guess (PET-MAD or PET-OMat) where that lies near the starting structure, and from the starting structure too where the guess goes far. A few collinear magnetic orders are tried wherever a moment survives, and the relaxation keeps the starting symmetry unless such an order lowers it. All this is at 0 K, for perfectly ordered crystals, without zero-point energy, spin–orbit coupling, a Hubbard U or long-range dispersion forces. VASP gives the energies, forces and stresses, and our own optimiser moves the atoms and the cell, with the stress corrected for the finite cutoff."}, "values": {"volume_Å3_per_atom": 9.47, "density_g_per_cm3": 2.68, "formation_energy_eV_per_atom": -0.105, "band_gap_eV": 0.0, "magnetic_order": "none"}, "structure": {"cell": {"a": 3.064, "c": 3.493}, "sites": [["Mg", "1a", 0, 0, 0], ["B", "2d", "1/3", "2/3", 0.5]], "relaxed_in": "AM05", "starting_structure": "a measured one from the Crystallography Open Database", "before_relaxation": {"space_group": "P6/mmm", "cell": {"a": 3.085, "c": 3.523}, "sites": [["Mg", "1a", 0, 0, 0], ["B", "2d", "1/3", "2/3", 0.5]]}}, "measured": ["Measured at an unlisted temperature: a = 3.085 Å and c = 3.523 Å (J. Appl. Chem. USSR, engl. trans. 44, 970, 1971; COD 1000026). The relaxed volume is 2.2% smaller."], "notes_on_the_results": {"notes": ["Relaxed MgB₂: space group P6/mmm, 3 atoms in the primitive cell, 9.47 Å³ per atom, 2.68 g/cm³", "Neighbours: Mg has 12 B at 2.49 Å and 6 Mg at 3.06 Å. B has 3 B at 1.77 Å and 6 Mg at 2.49 Å.", "Formation energy: −0.105 eV per atom, from hcp Mg (space group P6_3/mmc) and α-rhombohedral B (space group R-3m).", "Magnetism: no moments survive from a start with parallel spins.", "Band gap (AM05): none, so it is a metal. The density of states at the Fermi level, averaged over about 0.1 eV, is 0.23 per eV per atom."]}, "run_times": {"this_calculation": ["VASP, AM05 single point (3 atoms, 6×6×6 k-mesh, spin-polarised, light settings): 6 s on 16 vCPUs (Intel Xeon).", "The learned potential PET-OMat, finite-difference Hessian to precondition DFT's relaxation, 2 runs (3 atoms): 7 to 9 s each on 4 vCPUs (AMD EPYC).", "VASP, AM05 relaxation, 2 runs (3 atoms): 14 s (900 k-points, 3 steps) and 38 s (4,335 k-points, 4 steps) on 16 vCPUs (AMD EPYC).", "VASP, AM05 single point with band energies (3 atoms, 1,859 k-points, bands at 288 k-points): 12 s on 16 vCPUs (AMD EPYC).", "Together these used 20 vCPU-minutes."]}}